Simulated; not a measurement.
{"formula": "HfZr4", "space_group": "Imma", "property": "orbital make-up of the electronic states", "method": {"name": "r²SCAN, with Löwdin's projections of the states", "program": "our DFT code", "known_error": "In our tests on 61 crystals, our DFT code and VASP agreed within 0.05 eV on a centre and 1 point on a share nine times in ten, but another choice of orbitals often changes a share by 10 to 60% of itself, and typically moves a centre by 0.1 eV, or by 0.3 for an early metal's d and 0.7 for a metal's p."}, "notes": ["Our DFT code projects the states on free atoms' orbitals, made orthogonal by Löwdin's method, and our own script averages over energy, so counts and shares are approximate.", "A shell's centre is the mean energy of the middle 80% of its filled states, over all its element's atoms, and its marks are the means around their 10% and 90% points. Its count includes its share of the bonds, so a formally empty shell has one too.", "Energies are from the Fermi level, and states are counted down to −17 eV. A shell may have gaps between its marks, so its centre is a mean and needn't be a level. Weight in a distant band can pull a mark far out, and the centre too.", "Densities of states are of both spins, and are converged to about 5%, except beside narrow peaks and in dips. Those at the Fermi level are averaged over about 0.1 eV, so beside a steep edge they take in its tail.", "The rest of the states lies in shells that aren't named, such as most elements' outer s, or in no orbital, as between the atoms. Most metals' empty p shells aren't projected on, so their neighbours' counts and shares take in part of that weight.", "These states are calculated without spin–orbit coupling, which would split Hf 5d."], "values": {"filled_shells": {"Hf 5d": {"electrons_per_atom": 2.9, "centre_eV": -1.46, "lower_mark_eV": -2.7, "upper_mark_eV": -0.3}, "Zr 4d": {"electrons_per_atom": 3.1, "centre_eV": -1.44, "lower_mark_eV": -2.8, "upper_mark_eV": -0.3}}, "states_at_the_fermi_level_per_eV_per_atom": 1.05, "mean_states_per_eV_per_atom_in_ranges_from_the_fermi_level": {"−1.5 to 0 eV": 1.19, "−0.3 to 0 eV": 1.02, "0 to 0.3 eV": 1.15, "0 to 1.5 eV": 1.25}, "shares_at_the_fermi_level_percent": {"Zr 4d": 71, "Hf 5d": 17, "the rest": 12}, "states_at_the_fermi_level_per_eV_per_atom_of_its_element": {"Hf 5d": 0.9, "Zr 4d": 0.93}}, "structure": {"cell": {"a": 4.916, "b": 6.281, "c": 14.908}, "sites": [["Hf", "4e", 0, 0.25, 0.3956], ["Zr", "4a", 0, 0, 0], ["Zr", "4e", 0, 0.25, 0.6021], ["Zr", "8h", 0, 0.0005, 0.2026]], "relaxed_in": "r²SCAN", "starting_structure": "a calculated one from the Alexandria database"}, "ground_state": {"method": "r²SCAN", "program": "our DFT code", "energy_above_hull_meV_per_atom": 56, "magnetic_order": "none"}, "notes_on_the_results": {"notes": ["Within 1.5 eV of the Fermi level the density of states, per eV and atom and averaged over about 0.1 eV, is highest (1.73) at +1.10 eV. Within 1.5 eV of the Fermi level it is lowest (0.91) at +0.50 eV."]}, "run_times": {"this_property": ["Our DFT code, r²SCAN single point with density of states (10 atoms, 8×8×8 k-mesh, 14×14×14 k-mesh for the density of states): 65 s on 16 vCPUs (AMD EPYC)."]}}